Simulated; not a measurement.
{"formula": "Pt3Cu4Au", "space_group": "I4/mmm", "property": "Bader charges", "method": {"name": "r²SCAN, with Bader's analysis of the density", "program": "our DFT code", "known_error": "In our tests on over 100 crystals, our DFT code's and VASP's mean charges of an element differed by 0.01 e in the median, and by about 0.3 e at most, in perchlorates, where our DFT code's match a calculation with all the electrons."}, "notes": ["A Bader charge is not an oxidation state: in a salt it's usually smaller, and in an alloy it also counts how the atoms share the space.", "Our own script averages the atoms' charges, and gives any maximum of the density on a bond between two like atoms of a non-metal or metalloid to those atoms.", "Electrons between the atoms, as in an electride, count as an atom's unless the density has a maximum there.", "The values leave out spin–orbit coupling."], "values": {"mean_charges_e": {"Pt": -0.43, "Cu": 0.4, "Au": -0.3}, "mean_basin_volumes_Å3": {"Pt": 17.2, "Cu": 10.2, "Au": 17.0}}, "structure": {"cell": {"a": 3.939, "c": 14.119}, "sites": [["Pt", "2a", 0, 0, 0], ["Pt", "4e", 0, 0, 0.2492], ["Cu", "8g", 0, 0.5, 0.1267], ["Au", "2b", 0, 0, 0.5]], "relaxed_in": "r²SCAN", "starting_structure": "a calculated one from the Alexandria database"}, "ground_state": {"method": "r²SCAN", "program": "our DFT code", "energy_above_hull_meV_per_atom": 13, "magnetic_order": "none"}, "notes_on_the_results": {"notes": ["The remaining notes are on the crystal's structure and ground state.", "Spin–orbit coupling takes the ground state's density of states at the Fermi level from 0.36 to 0.44 per eV per atom."]}, "run_times": {"this_property": ["Our DFT code, r²SCAN single point with Bader charges (8 atoms, 800 k-points): 25 s on 4 vCPUs (AMD EPYC)."]}}